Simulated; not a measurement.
{"formula": "LiRuF4", "space_group": "P2_1/c", "property": "Mössbauer parameters", "of": {"nucleus": "99Ru"}, "method": {"name": "r²SCAN", "program": "dft", "known_error": "In our tests its isomer shifts missed 11 measured ones by 0.06 mm/s on average, of a range of 1.9."}, "notes": ["The parameters are for atoms at rest. Velocities are for the γ ray of 89.4 keV. The coupling is eQVzz, for the excited level's tabulated quadrupole moment Q of +231 mb (Stone, IAEA, INDC(NDS)-0833, 2021).", "The hyperfine field rests on the calculated magnetic order, leaves out its orbital and dipolar parts, which can be as large, and isn't given as a value. In our tests on two oxides, with parallel spins, it was 0.9 and 2.9 times the measured one.", "The isomer shift is against Ru metal, from the density at the nucleus by a straight line that is fitted to the measured shifts of 11 sites. Four of those are complex ions, which we calculated in salts of our own choice. We haven't compared this nucleus's calculated couplings with measured ones.", "The gradients are those of the magnetic state, whose order, uneven filling of the orbitals or slight distortion can give a site a gradient or an asymmetry that the structure's symmetry forbids.", "The gradient at Ru depends on how its open d shell is filled, which spin–orbit coupling, left out here, can change. In our tests on four salts of Fe with nearly degenerate d orbitals, the splittings were mostly 1.6 to 3 times too large.", "The remaining notes are on the crystal's structure and ground state.", "r²SCAN can choose the wrong magnetic order, or give one to a crystal that really has none."], "caution": "The crystal's structure or ground state is in some doubt; see the notes after the results.", "structure": {"cell": {"a": 5.51, "b": 4.726, "c": 5.549, "beta": 112.4}, "sites": [["Li", "2a", 0, 0, 0], ["Ru", "2d", 0.5, 0, 0.5], ["F", "4e", 0.1521, 0.1788, 0.3573], ["F", "4e", 0.3592, 0.6784, 0.6365]], "relaxed_in": "r²SCAN", "starting_structure": "a calculated one from the Alexandria database"}, "values": {"sites": {"Ru": {"isomer_shift_mm_per_s": -0.78, "quadrupole_coupling_mm_per_s": -1.19, "Vzz_1e21_V_per_m2": -15.4, "asymmetry": 0.63, "Vzz_axis": "towards a neighbouring F", "contact_hyperfine_field_T": null}}}, "ground_state": {"method": "r²SCAN", "program": "dft", "energy_above_hull_meV_per_atom": 34, "magnetic_order": "ferromagnetic", "kind_of_order_is_decided_in_this_method": false}, "notes_on_the_results": {"notes": ["At Ru the calculation gives a contact hyperfine field of −22.4 T, counted as positive along the crystal's net spin moment.", "By Löwdin's projections, Ru's d orbitals hold 6.24 electrons, and dxy + dx²−y² − (dxz + dyz)/2 − dz² is −0.60, with z along the axis of Vzz. These counts move charge from anions to cations, so they compare only between sites with like neighbours, and to about 0.03 electron. A positive imbalance makes Vzz more positive, but uneven p orbitals, which aren't counted, often outweigh it.", "The remaining notes are on the crystal's structure and ground state.", "The magnetic order is undecided, since the lowest states are too close to rank with confidence.", "Without a U, the gap in r²SCAN of a compound with moments on an open d shell can be several times too narrow.", "The ground state leaves out spin–orbit coupling, which is strong on Ru, and can change or remove the moments, and with them the order and any gap."]}, "run_times": {"this_property": ["r²SCAN single point with electric field gradients (12 atoms, 288 k-points, spin-polarised): 17 s on 16 vCPUs (Intel Xeon).", "r²SCAN single point (12 atoms, 288 k-points, spin-polarised): 25 s on 16 vCPUs (Intel Xeon).", "Together these used 11 vCPU-minutes."]}}